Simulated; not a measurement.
{"formula": "Pr3TaO7", "space_group": "Cmcm", "property": "band gap under pressure", "method": {"name": "r²SCAN, from cells of slightly less and more volume with the shape and atoms relaxed, at 0 K", "program": "our DFT code", "known_error": "In our tests of r²SCAN on nine mostly stiff crystals without moments, the gap's dE/d ln V was on average 1.0 eV from the measured one and its dE/dP 7 meV per GPa, though a soft crystal's error per GPa can be many times that; none of those tests used our PAW files with 4f in the core."}, "notes": ["With 4f held in the core, the band edges are those of the other electrons, and the real crystal may have a 4f level between them.", "The slopes leave out spin–orbit coupling, which can change them.", "The remaining notes are on the crystal's structure and ground state.", "A real form can lie above another if it is made at high pressure or temperature. DFT can also misrank two forms, as r²SCAN puts rutile above anatase, and hcp Co above bcc.", "Pr is calculated as trivalent, with its 4f electrons held in the core, so their moment and levels are left out. Its PAW file is pslibrary's, regenerated with an added f projector that was set by agreement with VASP.", "Pr's filled 4f level can really lie above the anions' bands, and narrow the gap greatly.", "The gap in r²SCAN is usually too narrow, unless a real 4f level lies inside it.", "The ground state's values with spin–orbit coupling are our DFT code's without it, plus the changes that VASP finds in r²SCAN, since our DFT code can't add it with our PAW files that hold 4f electrons in the core."], "caution": "Some of these results are doubtful; see the notes after them.", "values": {"gap_slope_with_pressure_meV_per_GPa": null, "gap_slope_with_log_volume_eV": null, "least_direct_gap_slope_with_log_volume_eV": 2.79, "hydrostatic_bulk_modulus_GPa": 132}, "structure": {"cell": {"a": 11.088, "b": 7.55, "c": 7.718}, "sites": [["Pr", "4a", 0, 0, 0], ["Pr", "8g", 0.2256, 0.2989, 0.25], ["Ta", "4b", 0, 0.5, 0], ["O", "4c", 0, 0.4327, 0.25], ["O", "8g", 0.1308, 0.0241, 0.25], ["O", "16h", 0.1251, 0.3148, 0.535]], "relaxed_in": "r²SCAN", "starting_structure": "a calculated one from the Materials Project"}, "ground_state": {"method": "r²SCAN", "program": "our DFT code", "energy_above_hull_meV_per_atom": 6, "band_gap_eV": 3.94, "band_gap_with_spin_orbit_eV": 3.89, "magnetic_order_without_4f_moments": "none"}, "notes_on_the_results": {"notes": ["With 2% less and more volume (steps of 0.02 in ln V), and the shape and atoms relaxed, the pressure changes by +2.72 and −2.55 GPa, which is a bulk modulus of 132 GPa. Each 1% of volume changes a by 0.16%, b by 0.53% and c by 0.30%.", "The r²SCAN gap changes by −54 meV when squeezed and by +29 meV when stretched. Those make no single slope, as the bottom of the conduction bands moves to another k-point when squeezed. The squeezed side alone gives a dE/d ln V of 2.68 eV and the stretched side 1.47, and neither counts as a result.", "The least direct gap changes by −58 meV when squeezed and by +54 meV when stretched, so its dE/d ln V is 2.79 eV and its dE/dP is −21.1 meV per GPa.", "The remaining notes are on the crystal's structure and ground state.", "The crystal lies 6 meV per atom above another structure of this formula, one built by analogy with a form of Nd₃TaO₇, in space group Pnma."]}, "run_times": {"this_property": ["Our DFT code, r²SCAN relaxation in a fixed cell, 6 runs (22 atoms, 128 k-points): from 13 s (2 steps) to 26 s (5 steps) on 16 vCPUs (AMD EPYC), summing to 1.9 min.", "Our DFT code, r²SCAN single point with band energies, 3 runs (22 atoms, 36 k-points, bands at 36 k-points): 7 to 10 s each on 16 vCPUs (AMD EPYC), summing to 25 s.", "Together these used 37 vCPU-minutes."]}}